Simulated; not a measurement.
{"formula": "NaCa2IO6", "space_group": "P2_1/c", "property": "point defect", "of": {"defect": "Na on Ca's site"}, "method": {"name": "r²SCAN supercell at one k-point, searched from several starting structures in PBEsol, corrected for its size, and set against HSE06's band edges", "program": "VASP 6.6.1, with our DFT code for the band edges and the permittivity, and pydefect 0.10.1 for the correction", "known_error": "This sort of defect wasn't checked systematically, but donors' levels deeper than 0.1 eV were 0.4 eV from measured ones on average, and anion vacancies' 0.6 eV, and localised holes were up to 0.8 eV too deep; formation energies were 0.5 eV off for Schottky and Frenkel pairs, nearly all in halides, and a like calculation of neutral oxygen vacancies was 0.8 eV off."}, "notes": ["Charges from +1 to −1 were calculated, in a supercell of 80 atoms whose images lie 11.0 Å apart. There, at one mean-value k-point, away from Γ, VASP relaxed ten defect structures with PBEsol, and then, with r²SCAN, the best at each charge that the defect held. A relaxation stops, often at its first step in the second functional, once it is predicted to gain under 4 meV more in the first or 8 meV in the second, and that gain is counted. One that runs out of steps may have up to 50 meV left. The size correction (after Kumagai and Oba) uses a static permittivity of 8.8 to 12.4 by axis.", "The remaining notes are on the crystal's structure and ground state.", "The gap in r²SCAN is typically 20 to 30% too narrow, by our tests."], "caution": "Some of these results are doubtful; see the notes after them.", "values": {"host_band_gap_eV": 4.89, "stable_charges": [0, -1], "further_charges_may_be_stable": true, "transition_levels": [{"charges": "0/-1", "above_valence_band_eV": 1.48, "below_conduction_band_eV": 3.41, "kind": "hole localised at the defect"}], "formation_energy_with_fermi_level_at_valence_band_top_eV": {"+1": 2.35, "0": 1.56, "-1": 3.04}, "formation_energy_with_fermi_level_in_mid_gap_eV": 0.6, "growth_for_these_energies": {"chemical_potentials_from_elements_at_0_K_eV": {"Na": -2.18, "Ca": -5.51}, "in_equilibrium_with": ["I₂ gas at 1000 K and 1 bar", "solid Na₅IO₆ from the Materials Project", "solid CaO from the Materials Project"]}, "unpaired_electrons": {"0": 1, "-1": 0}, "capture_of_a_carrier": {"charge_before": 0, "captures": "electron", "zero_phonon_line_eV": 3.41, "relaxation_energy_eV": 1.29, "mean_phonon_energy_meV": 56, "huang_rhys_factor": 23.3, "classical_barrier_to_nonradiative_capture_eV": 0.87, "emission_peak_if_radiative_eV": 2.12, "emission_width_at_300_K_eV": 0.71}}, "structure": {"cell": {"a": 5.517, "b": 5.797, "c": 9.566, "beta": 124.07}, "sites": [["Na", "2a", 0, 0, 0], ["Ca", "4e", 0.2246, 0.0593, 0.7436], ["I", "2d", 0.5, 0, 0.5], ["O", "4e", 0.1769, 0.1749, 0.4543], ["O", "4e", 0.2636, 0.7333, 0.4276], ["O", "4e", 0.3933, 0.0565, 0.2789]], "relaxed_in": "r²SCAN", "starting_structure": "a calculated one from the Materials Project"}, "ground_state": {"method": "r²SCAN", "program": "our DFT code", "energy_above_hull_meV_per_atom": 0, "magnetic_order": "none"}, "notes_on_the_results": {"notes": ["Aligned by the mean electrostatic potential, HSE06's valence-band top lies 0.84 eV below r²SCAN's, and its conduction-band bottom 0.38 eV above r²SCAN's, whose gap is 3.66 eV with the supercell's settings. These values leave out spin–orbit coupling, which hardly changes the ground state's gap. Unless it is said below, a deep level stays put while those edges move, so its depth changes by that edge's shift.", "At the level (0/−1) the hole is localised on a single O (one with 1 Ca, 1 I and 2 Na neighbours). Its energy is taken from the orbital that it empties, in the distorted cell with that orbital filled, since r²SCAN would spread it out, and moves with the valence-band top from r²SCAN to HSE06. It isn't known whether the defect can turn positive, since no starting structure put a second hole into the first one's distortion.", "At a charge of −1, it has 7 O at 2.34 to 2.85 Å, where Ca had 7 O at 2.33 to 2.71 Å. At a charge of 0 the defect has the localised hole. 67% of its orbital is on one O, with 28% in all on two more O nearby. The first O's bond to I, of 1.85 Å, lengthens by 0.07 Å, its 2 bonds to Na, of 2.29 to 2.34 Å, lengthen by between 0.02 and 0.18 Å, and its bond to Ca, of 2.35 Å, lengthens by 0.13 Å. The O moves 0.18 Å relative to those neighbours.", "At a charge of +1 it or the atoms near it can rearrange, but the best such structure that was found misses being stable by 0.78 eV where it comes nearest: it has 6 O at 2.23 to 2.60 Å, where Ca had 7 O at 2.33 to 2.71 Å (of which 1 O is now 2.94 Å away), and lies 0.5 Å off the site, and one O atom has moved 1.1 Å off its site, and two O have formed a bond of 1.57 Å.", "By these energies the crystal can't form from I₂ and O₂ at 1000 K and 1 bar (−1.06 eV for I and −1.10 eV for O), so the growth that needs the least of those gases is taken, whether or not it is the best.", "At a charge of 0 the defect can capture an electron from the conduction-band bottom, which frees 3.41 eV. The atoms then move, by 2.9 amu^½ Å in mass-weighted distance, and give 1.29 eV to phonons, so the emission peaks at 2.12 eV. Of that relaxation, 0.41 eV is the correction for the cell's size, mostly for the ions' polarisation beyond it. The motion and its forces are only those within the cell. By the forces that set off that motion, the phonons' mean energy is 56 meV, and so the Huang–Rhys factor is 23. That makes the band 0.63 eV wide at half its height in the cold, and 0.71 eV at 300 K. The two states' parabolas cross 0.87 eV up, which is the classical barrier to capture without light. Any error in HSE06's gap passes into these energies. Stiff modes rule the phonons' mean energy, so the Huang–Rhys factor is a lower bound. The electron is taken from its band's edge, though by this method it first traps itself in this crystal, by 0.91 eV, which would lower the zero-phonon line by as much. In our tests in GaN, this method's emission peaks were 0.15 to 0.9 eV too low.", "By this method a hole also traps itself in the perfect crystal, by 0.91 eV, so no more than the rest of its depth binds it to the defect.", "With the Fermi level less than 1.84 eV below the conduction-band bottom its energy is below zero, so it would form until it had pushed the Fermi level back.", "Only the nearest neighbours are listed, so longer bonds may be left out. HSE06 often makes so wide a gap too narrow, by a few tenths of an eV or, in the widest, by over 2 eV, so levels may lie further from one edge or both than is given, and one just inside the true gap may be missed. The edges' error also passes into the formation energies of charged states, and of those with a shallow or localised carrier."]}, "run_times": {"this_property": ["Our DFT code, r²SCAN single point (20 atoms, 36 k-points): 14 s on 4 vCPUs (Intel Xeon).", "Our DFT code, HSE06 single point with band energies (20 atoms, 24 k-points, bands at 3 k-points): 67 s on 16 vCPUs (Intel Xeon).", "Our DFT code, r²SCAN single point with band energies (20 atoms, 72 k-points, bands at 4 k-points): 19 s on 4 vCPUs (Intel Xeon).", "Our DFT code, r²SCAN DFPT Γ-point phonons, permittivity and Born charges with their ground state (20 atoms, 36 k-points, further k-points of its own for the field's response): 41 s on 16 vCPUs (AMD EPYC).", "pydefect, finite-size charge corrections, 19 runs: 2 to 4 s each on 4 vCPUs (AMD EPYC), summing to 48 s.", "Its runs, timed or not, include those on the perfect crystal, and any on an element, but not those behind its hull of competing phases."]}}